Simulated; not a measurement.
{"formula": "CaSnSi4O10", "space_group": "P4/ncc", "property": "Mössbauer parameters", "of": {"nucleus": "119Sn"}, "method": {"name": "r²SCAN", "program": "dft", "known_error": "In our tests its isomer shifts missed 27 measured ones by 0.12 mm/s on average, and its splittings were typically a quarter off, and too large for tin(II)."}, "notes": ["The parameters are for atoms at rest. Velocities are for the γ ray of 23.87 keV. The splitting has the sign of eQVzz, for the excited level's tabulated quadrupole moment Q of −132 mb (Stone, IAEA, INDC(NDS)-0833, 2021).", "The isomer shift is against CaSnO₃ or SnO₂, from the density at the nucleus by a straight line that is fitted to the measured shifts of 27 sites. How well it ranks similar crystals hasn't been tested.", "Spin–orbit coupling is left out, which can move the gradients at and beside Sn. In our tests it moved some heavy elements' by next to nothing, and Bi's in Bi₂Se₃ by over half.", "The remaining notes are on the crystal's structure and ground state.", "The gap in r²SCAN is typically 20 to 30% too narrow, by our tests."], "values": {"sites": {"Sn": {"isomer_shift_mm_per_s": 3.44, "quadrupole_splitting_mm_per_s": 0.62, "Vzz_1e21_V_per_m2": -7.43, "asymmetry": 0, "Vzz_axis": "along c"}}}, "structure": {"origin_choice": 2, "cell": {"a": 7.413, "c": 15.901}, "sites": [["Ca", "4b", 0.75, 0.25, 0], ["Sn", "4c", 0.25, 0.25, 0.0371], ["Si", "16g", 0.0035, 0.5876, 0.1529], ["O", "8f", 0.5543, 0.4457, 0.25], ["O", "16g", 0.0019, 0.1952, 0.8647], ["O", "16g", 0.0134, 0.6487, 0.4129]], "relaxed_in": "r²SCAN", "starting_structure": "a calculated one from the Materials Project"}, "ground_state": {"method": "r²SCAN", "program": "dft", "energy_above_hull_meV_per_atom": 56, "magnetic_order": "none"}, "notes_on_the_results": {"notes": ["By Löwdin's projections, Sn's valence shell holds 1.71 s and 1.30 p electrons, of which the p orbital along the axis of Vzz holds 0.53 electrons, and the two across it 0.38 each on average. These counts move charge from anions to cations, so they compare only between sites with like neighbours, and to about 0.03 electron. In our tests an imbalance of under 0.2 electron followed the gradient poorly. In a few test crystals an s electron was worth about +3.6 mm/s of shift, and a p electron −0.4."]}, "run_times": {"this_property": ["r²SCAN single point with electric field gradients (64 atoms, 75 k-points): 14 s on 16 vCPUs (AMD EPYC).", "r²SCAN single point (64 atoms, 75 k-points): 53 s on 16 vCPUs (Intel Xeon).", "Together these used 18 vCPU-minutes."]}}